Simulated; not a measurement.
{"series": "abstraction by a radical, as the crystal changes (reaction: H(g) + H* → H₂(g); face: (000-1); cover of the other sites: H)", "what_changes": "the crystal", "about": "These values are gathered from the members' own records, and the series may have further members that aren't given here. A pair of members is compared in the methods that have both. The methods disagree on it if two put it in opposite orders, each by more than any stated margin, and it's otherwise too close to tell if one is within that margin. Signs are counted likewise. A percentage is null where the mean size is within the margin. Agreement between methods doesn't show that they're right.", "quantities": [{"quantity": "the barrier from the lowest earlier minimum on the surface to the saddle, in eV", "methods_and_checks": [{"for": ["4H-SiC, at a surface C atom"], "about": "Plane-wave PAW DFT on slabs in the DFT code, with no zero-point terms. A learned potential proposed the structures, r²SCAN+rVV10 converged them, and any other method is a single point on those. This sort of step missed our check against measurements. Against 3 measured activation energies for an H atom to take hydrogen from silicon or diamond, with zero-point terms added and the lowest of our mechanisms for each, r²SCAN+rVV10 was off by 0.15 eV on average (131% of their mean size), and too low in each. Most of that error is diamond's, as silicon has almost no barrier. RPBE has no dispersion term, so can put a state that dispersion binds, as it does a large adsorbed molecule, far too high. The methods' agreement is therefore also counted without it. A value “on a cluster” is a hybrid's on the slab, corrected to the named method on a cluster that is cut from it, and so isn't independent of that hybrid's."}, {"for": ["AlN, at a surface N atom, with one top atom in four uncovered", "GaN, at a surface N atom, with one top atom in four uncovered", "InN, at a surface N atom, with one top atom in four uncovered"], "about": "Plane-wave PAW DFT on slabs in the DFT code, with no zero-point terms. A learned potential proposed the structures, r²SCAN+rVV10 converged them, and any other method is a single point on those. This sort of step missed our check against measurements. Against 3 measured activation energies for an H atom to take hydrogen from silicon or diamond, with zero-point terms added and the lowest of our mechanisms for each, r²SCAN+rVV10 was off by 0.15 eV on average (131% of their mean size), and too low in each. Most of that error is diamond's, as silicon has almost no barrier. RPBE has no dispersion term, so can put a state that dispersion binds, as it does a large adsorbed molecule, far too high. The methods' agreement is therefore also counted without it."}], "members": [{"member": "4H-SiC, at a surface C atom", "r²SCAN+rVV10": 0.07, "CCSD(T) on a cluster": 0.26, "HSE06-D3(BJ)": 0.13, "rev-vdW-DF2": 0.0, "RPBE": 0.03}, {"member": "AlN, at a surface N atom, with one top atom in four uncovered", "r²SCAN+rVV10": 0.29, "HSE06-D3(BJ)": 0.43, "rev-vdW-DF2": 0.2, "RPBE": 0.24}, {"member": "GaN, at a surface N atom, with one top atom in four uncovered", "r²SCAN+rVV10": 0.29, "HSE06-D3(BJ)": 0.45, "rev-vdW-DF2": 0.17}, {"member": "InN, at a surface N atom, with one top atom in four uncovered", "note": "Its own record lists a doubt.", "r²SCAN+rVV10": 0.33, "HSE06-D3(BJ)": 0.36, "rev-vdW-DF2": 0.26, "RPBE": 0.18}]}, {"quantity": "the largest rise on the whole way from the reactants to the products, any desorption included, in eV", "methods_and_checks": [{"for": ["4H-SiC, at a surface C atom"], "about": "Plane-wave PAW DFT on slabs in the DFT code, with no zero-point terms. A learned potential proposed the structures, r²SCAN+rVV10 converged them, and any other method is a single point on those. This sort of step missed our check against measurements. Against 3 measured activation energies for an H atom to take hydrogen from silicon or diamond, with zero-point terms added and the lowest of our mechanisms for each, r²SCAN+rVV10 was off by 0.15 eV on average (131% of their mean size), and too low in each. Most of that error is diamond's, as silicon has almost no barrier. RPBE has no dispersion term, so can put a state that dispersion binds, as it does a large adsorbed molecule, far too high. The methods' agreement is therefore also counted without it. A value “on a cluster” is a hybrid's on the slab, corrected to the named method on a cluster that is cut from it, and so isn't independent of that hybrid's."}, {"for": ["AlN, at a surface N atom, with one top atom in four uncovered", "GaN, at a surface N atom, with one top atom in four uncovered", "InN, at a surface N atom, with one top atom in four uncovered"], "about": "Plane-wave PAW DFT on slabs in the DFT code, with no zero-point terms. A learned potential proposed the structures, r²SCAN+rVV10 converged them, and any other method is a single point on those. This sort of step missed our check against measurements. Against 3 measured activation energies for an H atom to take hydrogen from silicon or diamond, with zero-point terms added and the lowest of our mechanisms for each, r²SCAN+rVV10 was off by 0.15 eV on average (131% of their mean size), and too low in each. Most of that error is diamond's, as silicon has almost no barrier. RPBE has no dispersion term, so can put a state that dispersion binds, as it does a large adsorbed molecule, far too high. The methods' agreement is therefore also counted without it."}], "members": [{"member": "4H-SiC, at a surface C atom", "r²SCAN+rVV10": 0.07, "CCSD(T) on a cluster": 0.3, "HSE06-D3(BJ)": 0.15, "rev-vdW-DF2": 0.08, "RPBE": 0.11, "ωB97M-V": 0.31}, {"member": "AlN, at a surface N atom, with one top atom in four uncovered", "r²SCAN+rVV10": 0.29, "HSE06-D3(BJ)": 0.43, "rev-vdW-DF2": 0.2, "RPBE": 0.31}, {"member": "GaN, at a surface N atom, with one top atom in four uncovered", "r²SCAN+rVV10": 0.29, "HSE06-D3(BJ)": 0.45, "rev-vdW-DF2": 0.17, "RPBE": 0.28}, {"member": "InN, at a surface N atom, with one top atom in four uncovered", "note": "Its own record lists a doubt.", "r²SCAN+rVV10": 0.33, "HSE06-D3(BJ)": 0.36, "rev-vdW-DF2": 0.26, "RPBE": 0.23}], "agreement": {"margin": 0.03, "all methods but CCSD(T) on a cluster and RPBE": {"on_each_member's_sign": {"agree": 4, "disagree": 0}, "on_each_pair's_order": {"agree": 3, "disagree": 2, "too_close_to_tell": 1}}, "all methods": {"on_each_member's_sign": {"agree": 4, "disagree": 0}, "on_each_pair's_order": {"agree": 3, "disagree": 2, "too_close_to_tell": 1}}, "HSE06-D3(BJ) against r²SCAN+rVV10": {"on_each_member's_sign": {"agree": 4, "disagree": 0}, "on_each_pair's_order": {"agree": 3, "disagree": 2, "too_close_to_tell": 1}, "mean_difference": 0.103, "mean_absolute_difference_as_percent_of_the_mean_size": 41.8, "mean_absolute_difference_in_changes_between_members_as_percent_of_their_mean_size": 57.7}, "rev-vdW-DF2 against r²SCAN+rVV10": {"on_each_member's_sign": {"agree": 4, "disagree": 0}, "on_each_pair's_order": {"agree": 5, "disagree": 0, "too_close_to_tell": 1}, "mean_difference": -0.0675, "mean_absolute_difference_as_percent_of_the_mean_size": 29.6, "mean_absolute_difference_in_changes_between_members_as_percent_of_their_mean_size": 52.6}, "RPBE against r²SCAN+rVV10": {"on_each_member's_sign": {"agree": 4, "disagree": 0}, "on_each_pair's_order": {"agree": 3, "disagree": 2, "too_close_to_tell": 1}, "mean_difference": -0.0125, "mean_absolute_difference_as_percent_of_the_mean_size": 17.3, "mean_absolute_difference_in_changes_between_members_as_percent_of_their_mean_size": 57.7}}}, {"quantity": "the saddle's energy from the gas, in eV", "methods_and_checks": [{"for": ["4H-SiC, at a surface C atom"], "about": "Plane-wave PAW DFT on slabs in the DFT code, with no zero-point terms. A learned potential proposed the structures, r²SCAN+rVV10 converged them, and any other method is a single point on those. This sort of step missed our check against measurements. Against 3 measured activation energies for an H atom to take hydrogen from silicon or diamond, with zero-point terms added and the lowest of our mechanisms for each, r²SCAN+rVV10 was off by 0.15 eV on average (131% of their mean size), and too low in each. Most of that error is diamond's, as silicon has almost no barrier. RPBE has no dispersion term, so can put a state that dispersion binds, as it does a large adsorbed molecule, far too high. The methods' agreement is therefore also counted without it. A value “on a cluster” is a hybrid's on the slab, corrected to the named method on a cluster that is cut from it, and so isn't independent of that hybrid's."}, {"for": ["AlN, at a surface N atom, with one top atom in four uncovered", "GaN, at a surface N atom, with one top atom in four uncovered", "InN, at a surface N atom, with one top atom in four uncovered"], "about": "Plane-wave PAW DFT on slabs in the DFT code, with no zero-point terms. A learned potential proposed the structures, r²SCAN+rVV10 converged them, and any other method is a single point on those. This sort of step missed our check against measurements. Against 3 measured activation energies for an H atom to take hydrogen from silicon or diamond, with zero-point terms added and the lowest of our mechanisms for each, r²SCAN+rVV10 was off by 0.15 eV on average (131% of their mean size), and too low in each. Most of that error is diamond's, as silicon has almost no barrier. RPBE has no dispersion term, so can put a state that dispersion binds, as it does a large adsorbed molecule, far too high. The methods' agreement is therefore also counted without it."}], "members": [{"member": "4H-SiC, at a surface C atom", "r²SCAN+rVV10": -0.01, "CCSD(T) on a cluster": 0.3, "HSE06-D3(BJ)": 0.15, "rev-vdW-DF2": -0.1, "RPBE": 0.11, "ωB97M-V": 0.31}, {"member": "AlN, at a surface N atom, with one top atom in four uncovered", "HSE06-D3(BJ)": 0.42, "rev-vdW-DF2": 0.08, "RPBE": 0.31}, {"member": "GaN, at a surface N atom, with one top atom in four uncovered", "r²SCAN+rVV10": 0.2, "HSE06-D3(BJ)": 0.42, "rev-vdW-DF2": 0.06, "RPBE": 0.28}, {"member": "InN, at a surface N atom, with one top atom in four uncovered", "note": "Its own record lists a doubt.", "r²SCAN+rVV10": 0.15, "HSE06-D3(BJ)": 0.35, "rev-vdW-DF2": 0.02, "RPBE": 0.23}]}, {"quantity": "the adsorption energy, in eV", "methods_and_checks": [{"for": ["4H-SiC, at a surface C atom"], "about": "Plane-wave PAW DFT on slabs in the DFT code, with no zero-point terms. A learned potential proposed the structures, r²SCAN+rVV10 converged them, and any other method is a single point on those. This sort of step missed our check against measurements. Against 3 measured activation energies for an H atom to take hydrogen from silicon or diamond, with zero-point terms added and the lowest of our mechanisms for each, r²SCAN+rVV10 was off by 0.15 eV on average (131% of their mean size), and too low in each. Most of that error is diamond's, as silicon has almost no barrier. RPBE has no dispersion term, so can put a state that dispersion binds, as it does a large adsorbed molecule, far too high. The methods' agreement is therefore also counted without it. A value “on a cluster” is a hybrid's on the slab, corrected to the named method on a cluster that is cut from it, and so isn't independent of that hybrid's."}, {"for": ["AlN, at a surface N atom, with one top atom in four uncovered", "GaN, at a surface N atom, with one top atom in four uncovered", "InN, at a surface N atom, with one top atom in four uncovered"], "about": "Plane-wave PAW DFT on slabs in the DFT code, with no zero-point terms. A learned potential proposed the structures, r²SCAN+rVV10 converged them, and any other method is a single point on those. This sort of step missed our check against measurements. Against 3 measured activation energies for an H atom to take hydrogen from silicon or diamond, with zero-point terms added and the lowest of our mechanisms for each, r²SCAN+rVV10 was off by 0.15 eV on average (131% of their mean size), and too low in each. Most of that error is diamond's, as silicon has almost no barrier. RPBE has no dispersion term, so can put a state that dispersion binds, as it does a large adsorbed molecule, far too high. The methods' agreement is therefore also counted without it."}], "members": [{"member": "4H-SiC, at a surface C atom", "r²SCAN+rVV10": -0.08, "CCSD(T) on a cluster": 0.04, "HSE06-D3(BJ)": 0.01, "rev-vdW-DF2": -0.1, "RPBE": 0.08, "ωB97M-V": 0.09}, {"member": "AlN, at a surface N atom, with one top atom in four uncovered", "r²SCAN+rVV10": -0.07, "HSE06-D3(BJ)": -0.01, "rev-vdW-DF2": -0.12, "RPBE": 0.06}, {"member": "GaN, at a surface N atom, with one top atom in four uncovered", "r²SCAN+rVV10": -0.09, "HSE06-D3(BJ)": -0.03, "rev-vdW-DF2": -0.11, "RPBE": 0.07}, {"member": "InN, at a surface N atom, with one top atom in four uncovered", "note": "Its own record lists a doubt.", "r²SCAN+rVV10": -0.18, "HSE06-D3(BJ)": -0.01, "rev-vdW-DF2": -0.24, "RPBE": 0.05}], "agreement": {"margin": 0.03, "all methods but CCSD(T) on a cluster and RPBE": {"on_each_member's_sign": {"agree": 0, "disagree": 1, "too_close_to_tell": 3}, "on_each_pair's_order": {"agree": 0, "disagree": 0, "too_close_to_tell": 6}}, "all methods": {"on_each_member's_sign": {"agree": 0, "disagree": 4}, "on_each_pair's_order": {"agree": 0, "disagree": 0, "too_close_to_tell": 6}}, "HSE06-D3(BJ) against r²SCAN+rVV10": {"on_each_member's_sign": {"agree": 0, "disagree": 0, "too_close_to_tell": 4}, "on_each_pair's_order": {"agree": 0, "disagree": 0, "too_close_to_tell": 6}, "mean_difference": 0.095, "mean_absolute_difference_as_percent_of_the_mean_size": 90.5, "mean_absolute_difference_in_changes_between_members_as_percent_of_their_mean_size": 105.9}, "rev-vdW-DF2 against r²SCAN+rVV10": {"on_each_member's_sign": {"agree": 4, "disagree": 0}, "on_each_pair's_order": {"agree": 3, "disagree": 0, "too_close_to_tell": 3}, "mean_difference": -0.0375, "mean_absolute_difference_as_percent_of_the_mean_size": 35.7, "mean_absolute_difference_in_changes_between_members_as_percent_of_their_mean_size": 44.1}, "RPBE against r²SCAN+rVV10": {"on_each_member's_sign": {"agree": 0, "disagree": 4}, "on_each_pair's_order": {"agree": 0, "disagree": 0, "too_close_to_tell": 6}, "mean_difference": 0.17, "mean_absolute_difference_as_percent_of_the_mean_size": 161.9, "mean_absolute_difference_in_changes_between_members_as_percent_of_their_mean_size": 88.2}}}, {"quantity": "the reaction energy, in eV", "methods_and_checks": [{"for": ["4H-SiC, at a surface C atom"], "about": "Plane-wave PAW DFT on slabs in the DFT code, with no zero-point terms. A learned potential proposed the structures, r²SCAN+rVV10 converged them, and any other method is a single point on those. This sort of step missed our check against measurements. Against 3 measured activation energies for an H atom to take hydrogen from silicon or diamond, with zero-point terms added and the lowest of our mechanisms for each, r²SCAN+rVV10 was off by 0.15 eV on average (131% of their mean size), and too low in each. Most of that error is diamond's, as silicon has almost no barrier. RPBE has no dispersion term, so can put a state that dispersion binds, as it does a large adsorbed molecule, far too high. The methods' agreement is therefore also counted without it. A value “on a cluster” is a hybrid's on the slab, corrected to the named method on a cluster that is cut from it, and so isn't independent of that hybrid's."}, {"for": ["AlN, at a surface N atom, with one top atom in four uncovered", "GaN, at a surface N atom, with one top atom in four uncovered", "InN, at a surface N atom, with one top atom in four uncovered"], "about": "Plane-wave PAW DFT on slabs in the DFT code, with no zero-point terms. A learned potential proposed the structures, r²SCAN+rVV10 converged them, and any other method is a single point on those. This sort of step missed our check against measurements. Against 3 measured activation energies for an H atom to take hydrogen from silicon or diamond, with zero-point terms added and the lowest of our mechanisms for each, r²SCAN+rVV10 was off by 0.15 eV on average (131% of their mean size), and too low in each. Most of that error is diamond's, as silicon has almost no barrier. RPBE has no dispersion term, so can put a state that dispersion binds, as it does a large adsorbed molecule, far too high. The methods' agreement is therefore also counted without it."}], "members": [{"member": "4H-SiC, at a surface C atom", "r²SCAN+rVV10": -0.27, "CCSD(T) on a cluster": -0.08, "HSE06-D3(BJ)": -0.07, "rev-vdW-DF2": -0.34, "RPBE": -0.33, "ωB97M-V": -0.04}, {"member": "AlN, at a surface N atom, with one top atom in four uncovered", "r²SCAN+rVV10": 0.06, "HSE06-D3(BJ)": 0.32, "rev-vdW-DF2": -0.08, "RPBE": -0.05}, {"member": "GaN, at a surface N atom, with one top atom in four uncovered", "r²SCAN+rVV10": 0.05, "HSE06-D3(BJ)": 0.31, "rev-vdW-DF2": -0.05, "RPBE": -0.03}, {"member": "InN, at a surface N atom, with one top atom in four uncovered", "note": "Its own record lists a doubt.", "r²SCAN+rVV10": 0.03, "HSE06-D3(BJ)": 0.26, "rev-vdW-DF2": -0.08, "RPBE": -0.05}], "agreement": {"margin": 0.03, "all methods but CCSD(T) on a cluster and RPBE": {"on_each_member's_sign": {"agree": 1, "disagree": 3}, "on_each_pair's_order": {"agree": 3, "disagree": 0, "too_close_to_tell": 3}}, "all methods": {"on_each_member's_sign": {"agree": 1, "disagree": 3}, "on_each_pair's_order": {"agree": 3, "disagree": 0, "too_close_to_tell": 3}}, "HSE06-D3(BJ) against r²SCAN+rVV10": {"on_each_member's_sign": {"agree": 3, "disagree": 0, "too_close_to_tell": 1}, "on_each_pair's_order": {"agree": 3, "disagree": 0, "too_close_to_tell": 3}, "mean_difference": 0.238, "mean_absolute_difference_as_percent_of_the_mean_size": 231.7, "mean_absolute_difference_in_changes_between_members_as_percent_of_their_mean_size": 20.8}, "rev-vdW-DF2 against r²SCAN+rVV10": {"on_each_member's_sign": {"agree": 1, "disagree": 2, "too_close_to_tell": 1}, "on_each_pair's_order": {"agree": 3, "disagree": 0, "too_close_to_tell": 3}, "mean_difference": -0.105, "mean_absolute_difference_as_percent_of_the_mean_size": 102.4, "mean_absolute_difference_in_changes_between_members_as_percent_of_their_mean_size": 21.8}, "RPBE against r²SCAN+rVV10": {"on_each_member's_sign": {"agree": 1, "disagree": 1, "too_close_to_tell": 2}, "on_each_pair's_order": {"agree": 3, "disagree": 0, "too_close_to_tell": 3}, "mean_difference": -0.0825, "mean_absolute_difference_as_percent_of_the_mean_size": 80.5, "mean_absolute_difference_in_changes_between_members_as_percent_of_their_mean_size": 14.9}}}]}